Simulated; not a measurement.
{"material": "amorphous Hf₀.₇Sc₀.₃O₁.₈₅ on GaN", "family": "amorphous insulators on GaN and silicon carbide", "design": {"channel": "GaN", "host": "Hf", "guest": "Sc", "share": 0.3, "nitrogen": 0}, "what": "band alignment of amorphous Hf₀.₇Sc₀.₃O₁.₈₅ on GaN(0001)", "method": "The line-up is the mean of 10 stacks in r²SCAN, and the insulator's edges are the median of 6 vibrating cells in dielectric-dependent PBE0. All were quenched with the learned potential PET-MAD. The channel's edges are HSE06's, with spin–orbit coupling. The code is our DFT code, but for the channel's lattice and spin–orbit shift and the permittivity, which are VASP's. The interfaces are abrupt, with no interlayer. A stack has a gap if r²SCAN gives it over 0.3 eV at its one k-point. The others are averaged in, and the barriers are unsound if they are the majority. The optical permittivity is from r²SCAN in VASP.", "check_against_measurements": {"summary": "Barriers for holes were compared with 18 photoemission values from three groups, mostly of simple oxides on GaN. A change of insulator within one group's values was 0.63 eV off, against 1.03 eV for predicting no change, but among the metal oxides alone it was hardly better than predicting no change. Barriers for electrons failed the same check (1.6 eV off, no better than no change), and oxynitrides, the interface's own dipole and the other properties are unchecked.", "properties": {"barrier for holes": {"bar": "missed, with an error in a change of 0.63 eV, where 0.5 was allowed and predicting no change gives 1.03", "least_change_taken_as_resolved": "0.65 eV"}}, "failed": {"barrier for electrons": "an error in a change of 1.63 eV, against a bar of 0.50 and 1.60 for predicting no change"}}, "known_limit": "Against 12 measured cases on GaN and SiC, ten of this method's conduction edges were within about 0.8 eV, as often high as low. MgO's was about 3 eV too low, and that of an oxide of Al and Ti 1.5 eV too high. So a change in the barrier for electrons between insulators was no better than predicting none.", "caveats": ["By our own rule, a cell is partly crystallised if its cations' strongest Bragg peak is over half a perfect crystal's. Glassy ones have 0.15 to 0.4 of it, and some lie between.", "The hybrid's gaps of these glasses can miss those of real films by about 2 eV either way. Silica's is 9.9 eV against a measured 8.9 (Afanas'ev and Stesmans, 2000), and MgO's barriers on GaN are 2.3 eV for holes and 0.1 for electrons, against a measured 1.2 and 2.8 (Supardan and colleagues, 2019)."], "against_photoemission": "This very pair wasn't compared. In the check's HfO₂ on GaN, the barrier for holes is 0.31 eV above the median of 2 series of measurements (whose values span 1.3 eV). This design may miss by another amount.", "percent_of_stacks_with_a_gap": 100.0, "channel_gap_ev": 3.154, "values": {"electron_barrier_ev": 1.939, "hole_barrier_ev": 1.112, "insulator_gap_ev": 6.205, "density_g_cm3": 7.627, "optical_permittivity": 4.119}, "standard_errors_of_sampling": {"electron_barrier_ev": 0.072, "hole_barrier_ev": 0.073, "insulator_gap_ev": 0.074, "density_g_cm3": 0.105, "optical_permittivity": 0.053}, "partly_crystallised_but_counted_with_the_rest": {"stacks": "0 of 10", "cells_of_the_glass": "2 of 6"}, "definitions": "The barrier for holes is the channel's valence edge less the insulator's, and that for electrons is the insulator's conduction edge less the channel's. By our own rule, the glass's valence edge passes over one filled level for every 20 anions, which in oxides usually puts it 0.2 to 0.7 eV under the highest, and with nitrogen can put it further. Its conduction edge passes over up to as many empty levels that are spread over fewer than ten atoms.", "run_times": ["r²SCAN and HSE06 on the channel's crystal in our DFT code (4 atoms): 11 s on 16 vCPUs (Intel Xeon).", "melt, quench and vibrations of the glass with PET-MAD, 6 runs (97 atoms): 1,925 to 2,149 s each on 4 vCPUs (AMD EPYC).", "r²SCAN relaxation of the glass in our DFT code, 6 runs (97 atoms): 108 to 354 s each on 16 vCPUs (AMD EPYC, Intel Xeon).", "levels of the glass in our DFT code, once with HSE06 and twice with dielectric-dependent PBE0, 6 runs (97 atoms): 325 to 1,279 s each on 16 vCPUs (AMD EPYC, Intel Xeon).", "melt and quench of the insulator on the channel with PET-MAD, 10 runs (291 atoms): 1,119 to 1,877 s each on 16 vCPUs (AMD EPYC).", "r²SCAN relaxation of the stack in our DFT code, 10 runs (381 atoms): 433 to 1,023 s each on 16 vCPUs (AMD EPYC, Intel Xeon)."]}